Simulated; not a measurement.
{"material": "amorphous Y₂O₃ on monolayer WS₂", "family": "amorphous insulators on monolayer channels", "design": {"channel": "WS2", "host": "Y", "guest": null, "share": 0.5, "nitrogen": 0}, "what": "one periodic stack of amorphous Y₂O₃ and monolayer WS₂, with two interfaces", "formula": "W12Y44H8O70S24", "method": "A stack is periodic, with one perfect trigonal prismatic sheet of 12 formula units between the two faces of a film of the insulator. The film was melted and quenched alone by the learned potential PET-MAD, with every mass set to 25 u, and four hydrogens on each face, which extra anions balance (two H₂O in an oxide). Restraints kept it within 21 Å, the anions apart, and each hydrogen on an anion near its face. That potential, with D3's dispersion, laid the sheet on the film and set the stack's height. Then r²SCAN+rVV10 relaxed its atoms for up to about eight steps at Γ, and r²SCAN at one other k-point lined up the sheet and the film's middle by the potentials at their atoms. The insulator's edges are medians over 6 cells of the glass alone, which PET-MAD quenched and r²SCAN relaxed. They are from PBE0 with 1/ε∞ of exact exchange, in one snapshot of PET-MAD's zero-point and 300 K vibrations. The sheet is cut from the 2H crystal, as r²SCAN+rVV10 relaxes that. Its edges are the free sheet's in HSE06, each moved as spin–orbit coupling moves r²SCAN's. The code is our DFT code, but for the crystal, the spin–orbit shifts and the glass's ε∞, which are VASP's.", "check_against_measurements": {"summary": "This method failed its check, against 20 barriers for holes by photoemission on MoS₂ and WS₂ of one or more layers. A change of insulator was 1.31 eV off (root mean square), where 0.5 was allowed and predicting no change gives 1.28. The values were 1.0 eV off, and the worst, one each of TiO₂ and ZnO, 2.5 eV. Three changes of channel on silica were 0.95 eV off, against 0.57. Six conduction edges by internal photoemission were from 0.4 eV too low to 1.4 eV too high. These figures are from before hydrogen was tethered to the anions in the melt. The channel's gap, which the barrier for electrons subtracts, is unchecked, as are the density, the permittivity and the bonds.", "properties": {}}, "caveats": ["The barriers rest on the dipoles of the film's faces, which the potential and the assumed amount of hydrogen set, and the standard errors leave that out. The potential feels no long-range field, and nothing keeps a film unpolarised. So a stack's barriers are for the film's middle, between faces whose own can differ by 2 eV. An insulator that is grown on a sheet may meet it quite differently, and its screening of the sheet's gap isn't included.", "A stack has a gap if r²SCAN gives it over 0.3 eV at its one k-point. The others are averaged in, and the mean is unsound if they are the majority.", "By our own rule, a cell is partly crystallised if its cations' strongest Bragg peak is over half a perfect crystal's. Glassy ones have 0.15 to 0.4 of it, and some lie between.", "The hybrid's gaps of these glasses can miss those of real films by about 2 eV either way. Silica's is 9.9 eV against a measured 8.9 (Afanas'ev and Stesmans, 2000).", "The quick quench leaves defects in some films, such as molecules of water, or silicon with under four anions."], "caution": "Some of these results are doubtful; see the notes after them.", "against_photoemission": "In this design's mean, the barrier for holes is 1.70 eV below one group's measured value.", "this_stack": {"electron_barrier_ev": 3.04, "hole_barrier_ev": null, "r2scan_gap_at_one_k_point_ev": 1.419}, "mean_of_all_stacks": {"electron_barrier_ev": 3.091, "hole_barrier_ev": null, "percent_with_a_gap": 100.0}, "partly_crystallised": false, "strongest_bragg_peak_of_the_cations": 0.404, "closest_pair_across_without_hydrogen": {"atoms": "S–O", "angstrom": 3.03}, "hydrogens_on_no_anion": 0, "quench_ps": 13.8, "structure_from_learned_potential": {"lattice_angstrom": [[10.97, 0.0, 0.0], [-5.485, 9.5, 0.0], [0.0, 0.0, 25.023]], "sites_fractional": [["W", 0.1739, 0.6893, 0.0638], ["S", 0.8401, 0.3557, 0.0006], ["S", 0.8399, 0.3594, 0.1244], ["W", 0.3374, 0.0211, 0.0638], ["S", 0.0079, 0.6916, 0.0013], ["S", 0.0051, 0.6902, 0.1241], ["W", 0.1739, 0.1897, 0.0649], ["S", 0.8383, 0.8568, 0.0013], ["S", 0.8398, 0.8555, 0.127], ["W", 0.3393, 0.5227, 0.0649], ["S", 0.0053, 0.1876, 0.004], ["S", 0.0062, 0.1903, 0.1273], ["W", 0.5053, 0.856, 0.0648], ["S", 0.1742, 0.5227, 0.0013], ["S", 0.1727, 0.5233, 0.127], ["W", 0.5063, 0.3573, 0.0639], ["S", 0.1732, 0.0249, 0.0012], ["S", 0.172, 0.0222, 0.1264], ["W", 0.6738, 0.6902, 0.0641], ["S", 0.3389, 0.3564, 0.0021], ["S", 0.341, 0.3567, 0.1271], ["W", 0.838, 0.0209, 0.065], ["S", 0.506, 0.6901, 0.0032], ["S", 0.5067, 0.6894, 0.1272], ["W", 0.6729, 0.1892, 0.0634], ["S", 0.3402, 0.8563, 0.0016], ["S", 0.3379, 0.8558, 0.127], ["W", 0.8385, 0.5237, 0.0622], ["S", 0.5053, 0.189, 0.0015], ["S", 0.5052, 0.1889, 0.1249], ["W", 0.0055, 0.8581, 0.0632], ["S", 0.6711, 0.5228, 0.0005], ["S", 0.6738, 0.5235, 0.1258], ["W", 0.0074, 0.3577, 0.0642], ["S", 0.6723, 0.0217, 0.002], ["S", 0.6719, 0.0231, 0.1262], ["Y", 0.932, 0.1514, 0.2789], ["O", 0.7315, 0.9482, 0.2524], ["O", 0.4337, 0.5353, 0.3407], ["Y", 0.5811, 0.9019, 0.6479], ["Y", 0.1789, 0.7691, 0.4091], ["O", 0.3538, 0.9799, 0.4279], ["O", 0.6719, 0.463, 0.4569], ["O", 0.13, 0.0539, 0.4024], ["O", 0.1366, 0.8411, 0.332], ["O", 0.6723, 0.8835, 0.7261], ["O", 0.7014, 0.2221, 0.3976], ["Y", 0.3246, 0.7478, 0.7581], ["O", 0.181, 0.5761, 0.5719], ["Y", 0.1985, 0.0606, 0.3156], ["Y", 0.8854, 0.1141, 0.536], ["O", 0.6211, 0.2313, 0.7973], ["Y", 0.354, 0.3612, 0.7444], ["Y", 0.373, 0.0845, 0.8025], ["Y", 0.4767, 0.4085, 0.4989], ["O", 0.1782, 0.6499, 0.8249], ["O", 0.5973, 0.5338, 0.8251], ["Y", 0.9047, 0.9402, 0.7126], ["O", 0.2622, 0.6822, 0.4698], ["Y", 0.5173, 0.1054, 0.5694], ["Y", 0.4923, 0.1373, 0.2434], ["O", 0.9276, 0.1008, 0.7746], ["Y", 0.2838, 0.5656, 0.6413], ["Y", 0.5152, 0.0395, 0.3696], ["O", 0.861, 0.5367, 0.7692], ["O", 0.5213, 0.0801, 0.6558], ["Y", 0.2576, 0.797, 0.2698], ["Y", 0.02, 0.3129, 0.7214], ["O", 0.4343, 0.3721, 0.5867], ["O", 0.1618, 0.4563, 0.3956], ["O", 0.3428, 0.6497, 0.248], ["Y", 0.794, 0.9339, 0.4017], ["O", 0.4817, 0.8904, 0.5623], ["Y", 0.9536, 0.8593, 0.5889], ["O", 0.6088, 0.3685, 0.2385], ["O", 0.7804, 0.9444, 0.6021], ["Y", 0.1312, 0.458, 0.4945], ["Y", 0.2347, 0.0607, 0.4787], ["O", 0.2712, 0.9989, 0.2406], ["Y", 0.2266, 0.4828, 0.3055], ["O", 0.4876, 0.957, 0.2842], ["Y", 0.6251, 0.2787, 0.7032], ["Y", 0.6332, 0.549, 0.6242], ["O", 0.0564, 0.3024, 0.5785], ["O", 0.5799, 0.8518, 0.3745], ["O", 0.4917, 0.209, 0.5004], ["O", 0.8729, 0.8029, 0.778], ["O", 0.0936, 0.8228, 0.4924], ["O", 0.4782, 0.6068, 0.4837], ["Y", 0.2336, 0.7848, 0.5466], ["O", 0.7518, 0.2184, 0.5568], ["O", 0.4429, 0.1867, 0.3241], ["Y", 0.2651, 0.957, 0.6663], ["Y", 0.2418, 0.5047, 0.8495], ["O", 0.9565, 0.9476, 0.2934], ["Y", 0.8332, 0.4333, 0.2424], ["O", 0.3731, 0.1568, 0.7222], ["Y", 0.4012, 0.6508, 0.4102], ["O", 0.2549, 0.2915, 0.4763], ["Y", 0.9325, 0.4206, 0.5937], ["O", 0.4059, 0.595, 0.7602], ["Y", 0.7001, 0.0643, 0.7769], ["Y", 0.8661, 0.6526, 0.4716], ["Y", 0.9559, 0.6334, 0.6907], ["O", 0.6966, 0.6657, 0.2931], ["O", 0.8351, 0.7651, 0.4053], ["O", 0.4469, 0.5945, 0.884], ["O", 0.0747, 0.7568, 0.6175], ["O", 0.2882, 0.0117, 0.5774], ["O", 0.1591, 0.2488, 0.3075], ["O", 0.5168, 0.6736, 0.6225], ["O", 0.9896, 0.3872, 0.2879], ["O", 0.9628, 0.5943, 0.4023], ["Y", 0.9116, 0.3853, 0.371], ["Y", 0.7238, 0.3039, 0.477], ["O", 0.4703, 0.9455, 0.7906], ["O", 0.9558, 0.2594, 0.4633], ["O", 0.8177, 0.7322, 0.6693], ["O", 0.3269, 0.2528, 0.8208], ["Y", 0.1031, 0.1446, 0.834], ["O", 0.1505, 0.8099, 0.7366], ["Y", 0.1076, 0.2366, 0.405], ["O", 0.5684, 0.4655, 0.7092], ["O", 0.7708, 0.4451, 0.6423], ["O", 0.289, 0.7091, 0.3471], ["O", 0.7463, 0.9395, 0.4829], ["O", 0.8979, 0.5937, 0.8827], ["Y", 0.5505, 0.754, 0.2904], ["O", 0.2121, 0.3427, 0.6764], ["O", 0.7548, 0.6791, 0.5499], ["O", 0.1595, 0.3486, 0.7869], ["Y", 0.5738, 0.4383, 0.3156], ["O", 0.8975, 0.144, 0.3607], ["O", 0.7473, 0.1978, 0.2339], ["O", 0.9312, 0.4888, 0.5119], ["O", 0.0884, 0.0233, 0.6566], ["Y", 0.7262, 0.4406, 0.8327], ["O", 0.057, 0.0539, 0.5409], ["Y", 0.9007, 0.7098, 0.3318], ["O", 0.35, 0.7819, 0.6709], ["O", 0.0596, 0.4994, 0.6774], ["O", 0.7859, 0.2081, 0.7126], ["Y", 0.0318, 0.7505, 0.8156], ["O", 0.0024, 0.665, 0.2455], ["O", 0.1546, 0.9715, 0.8383], ["O", 0.092, 0.2967, 0.8903], ["Y", 0.6438, 0.6672, 0.7532], ["Y", 0.606, 0.7774, 0.5372], ["Y", 0.2, 0.2163, 0.6005], ["O", 0.7898, 0.4685, 0.322], ["H", 0.6731, 0.9912, 0.2483], ["H", 0.8812, 0.8906, 0.2687], ["H", 0.001, 0.7276, 0.2187], ["H", 0.7397, 0.1521, 0.2], ["H", 0.5388, 0.5528, 0.8519], ["H", 0.9238, 0.6125, 0.9198], ["H", 0.4921, 0.6432, 0.9163], ["H", 0.0725, 0.2834, 0.928]]}, "structure_after_r2scan": {"lattice_angstrom": [[10.97, 0.0, 0.0], [-5.485, 9.5, 0.0], [0.0, 0.0, 25.023]], "sites_fractional": [["W", 0.137, 0.7027, 0.0646], ["S", 0.8038, 0.3694, 0.0019], ["S", 0.8041, 0.3728, 0.1267], ["W", 0.3023, 0.0353, 0.0651], ["S", 0.971, 0.7049, 0.0019], ["S", 0.9691, 0.705, 0.1258], ["W", 0.1383, 0.2034, 0.0661], ["S", 0.8029, 0.871, 0.0019], ["S", 0.8041, 0.8692, 0.1279], ["W", 0.3041, 0.5368, 0.0658], ["S", 0.9698, 0.2023, 0.0041], ["S", 0.9708, 0.2034, 0.1287], ["W", 0.469, 0.8688, 0.0655], ["S", 0.1379, 0.536, 0.0021], ["S", 0.1372, 0.5373, 0.1283], ["W", 0.4711, 0.371, 0.0656], ["S", 0.1383, 0.0391, 0.002], ["S", 0.1369, 0.0354, 0.1285], ["W", 0.6372, 0.7032, 0.0648], ["S", 0.3044, 0.3704, 0.0032], ["S", 0.3049, 0.3708, 0.129], ["W", 0.8029, 0.0356, 0.0659], ["S", 0.4696, 0.7037, 0.0033], ["S", 0.4715, 0.7033, 0.1285], ["W", 0.6369, 0.2033, 0.065], ["S", 0.3035, 0.8694, 0.0021], ["S", 0.3016, 0.8681, 0.128], ["W", 0.8023, 0.5372, 0.0639], ["S", 0.4699, 0.2034, 0.0027], ["S", 0.4692, 0.2018, 0.1276], ["W", 0.9707, 0.8723, 0.0642], ["S", 0.6353, 0.5361, 0.0016], ["S", 0.638, 0.5377, 0.128], ["W", 0.9712, 0.3709, 0.0653], ["S", 0.6365, 0.0357, 0.0028], ["S", 0.6346, 0.0351, 0.1277], ["Y", 0.9476, 0.1484, 0.2805], ["O", 0.746, 0.9483, 0.2517], ["O", 0.4545, 0.5393, 0.3397], ["Y", 0.5852, 0.8938, 0.6481], ["Y", 0.1889, 0.7696, 0.4102], ["O", 0.3735, 0.9735, 0.4319], ["O", 0.669, 0.4645, 0.449], ["O", 0.1637, 0.0599, 0.4012], ["O", 0.1524, 0.8408, 0.3312], ["O", 0.6749, 0.8732, 0.7262], ["O", 0.7192, 0.2188, 0.3988], ["Y", 0.3301, 0.7424, 0.7571], ["O", 0.1809, 0.5677, 0.5696], ["Y", 0.2151, 0.0599, 0.3138], ["Y", 0.8947, 0.1126, 0.535], ["O", 0.6274, 0.2272, 0.7945], ["Y", 0.3578, 0.3522, 0.7409], ["Y", 0.3794, 0.0812, 0.8005], ["Y", 0.4886, 0.4099, 0.5005], ["O", 0.1869, 0.6407, 0.8242], ["O", 0.6248, 0.5479, 0.8319], ["Y", 0.908, 0.933, 0.7107], ["O", 0.2623, 0.6716, 0.4685], ["Y", 0.526, 0.0955, 0.5674], ["Y", 0.5126, 0.1371, 0.2451], ["O", 0.9288, 0.0935, 0.7724], ["Y", 0.2851, 0.5572, 0.6389], ["Y", 0.5299, 0.0385, 0.3713], ["O", 0.8687, 0.5363, 0.7679], ["O", 0.5249, 0.0714, 0.6536], ["Y", 0.2753, 0.7948, 0.2712], ["Y", 0.0227, 0.3021, 0.7172], ["O", 0.4414, 0.369, 0.5878], ["O", 0.1899, 0.4506, 0.3946], ["O", 0.3604, 0.6486, 0.2473], ["Y", 0.8003, 0.9329, 0.403], ["O", 0.4834, 0.8793, 0.5619], ["Y", 0.9568, 0.8529, 0.588], ["O", 0.6298, 0.3687, 0.2387], ["O", 0.7854, 0.941, 0.6016], ["Y", 0.1807, 0.4499, 0.4972], ["Y", 0.2497, 0.0583, 0.4806], ["O", 0.2922, 0.9993, 0.2383], ["Y", 0.2435, 0.4784, 0.3055], ["O", 0.5046, 0.9551, 0.2852], ["Y", 0.6301, 0.2718, 0.7007], ["Y", 0.6394, 0.5452, 0.625], ["O", 0.0696, 0.2985, 0.5775], ["O", 0.5904, 0.8491, 0.3738], ["O", 0.5007, 0.2114, 0.5015], ["O", 0.8824, 0.802, 0.7775], ["O", 0.1007, 0.8203, 0.4904], ["O", 0.4556, 0.5908, 0.4889], ["Y", 0.236, 0.7766, 0.5444], ["O", 0.7599, 0.2133, 0.5534], ["O", 0.4611, 0.1848, 0.3239], ["Y", 0.2712, 0.9496, 0.6642], ["Y", 0.2574, 0.4971, 0.8437], ["O", 0.9749, 0.9475, 0.2905], ["Y", 0.8541, 0.4313, 0.247], ["O", 0.3786, 0.1524, 0.7197], ["Y", 0.411, 0.6502, 0.4093], ["O", 0.2645, 0.2867, 0.4806], ["Y", 0.9365, 0.4171, 0.5894], ["O", 0.4121, 0.587, 0.7668], ["Y", 0.7042, 0.0584, 0.7749], ["Y", 0.8696, 0.6511, 0.4711], ["Y", 0.9627, 0.6266, 0.6886], ["O", 0.7164, 0.6652, 0.2919], ["O", 0.8521, 0.7724, 0.4035], ["O", 0.4418, 0.5723, 0.8942], ["O", 0.0815, 0.7529, 0.6161], ["O", 0.2966, 0.0078, 0.5748], ["O", 0.1747, 0.2452, 0.3067], ["O", 0.5217, 0.6681, 0.6226], ["O", 0.0061, 0.3829, 0.2922], ["O", 0.9736, 0.5932, 0.4039], ["Y", 0.9346, 0.3844, 0.3765], ["Y", 0.725, 0.3081, 0.4761], ["O", 0.4746, 0.9406, 0.7893], ["O", 0.982, 0.2717, 0.4638], ["O", 0.8258, 0.7277, 0.6678], ["O", 0.334, 0.2507, 0.8185], ["Y", 0.1066, 0.1372, 0.8305], ["O", 0.1587, 0.8037, 0.7357], ["Y", 0.1235, 0.2304, 0.405], ["O", 0.577, 0.4632, 0.7109], ["O", 0.7767, 0.4398, 0.6418], ["O", 0.2969, 0.7017, 0.3473], ["O", 0.7502, 0.9343, 0.4836], ["O", 0.9084, 0.584, 0.882], ["Y", 0.5676, 0.7503, 0.2904], ["O", 0.2196, 0.3384, 0.6739], ["O", 0.7504, 0.6715, 0.5484], ["O", 0.1609, 0.3365, 0.7828], ["Y", 0.5921, 0.4386, 0.3173], ["O", 0.9158, 0.1392, 0.3625], ["O", 0.7697, 0.1988, 0.2343], ["O", 0.9034, 0.4923, 0.5158], ["O", 0.0934, 0.0157, 0.655], ["Y", 0.7364, 0.4351, 0.8309], ["O", 0.0614, 0.0464, 0.5397], ["Y", 0.9166, 0.7095, 0.3329], ["O", 0.3542, 0.7724, 0.6702], ["O", 0.0647, 0.4922, 0.6757], ["O", 0.788, 0.1989, 0.7096], ["Y", 0.0393, 0.7463, 0.8136], ["O", 0.0277, 0.6581, 0.2429], ["O", 0.1631, 0.9681, 0.8361], ["O", 0.1038, 0.2892, 0.8887], ["Y", 0.6518, 0.6622, 0.7561], ["Y", 0.6081, 0.7716, 0.538], ["Y", 0.2081, 0.2079, 0.5995], ["O", 0.8066, 0.4676, 0.3244], ["H", 0.6834, 0.9874, 0.2518], ["H", 0.8908, 0.8852, 0.2704], ["H", 0.026, 0.7252, 0.2186], ["H", 0.7581, 0.1416, 0.2035], ["H", 0.5583, 0.551, 0.8583], ["H", 0.9632, 0.5849, 0.9121], ["H", 0.5016, 0.6658, 0.9076], ["H", 0.0978, 0.2828, 0.927]]}, "definitions": "The barrier for holes is the channel's valence edge less the insulator's, and that for electrons is the insulator's conduction edge less the channel's. By our own rule, the glass's valence edge passes over one filled level for every 20 anions, which in oxides usually puts it 0.2 to 0.7 eV under the highest, and with nitrogen can put it further. Its conduction edge passes over up to as many empty levels that are spread over fewer than ten atoms.", "notes_on_the_results": {"caveats": ["Half or more of this design's stacks partly crystallised, so its mean barriers aren't those of a wholly amorphous insulator."], "why_null": "The main method's barriers for holes are left null, as their mean misses the measurements on this pair by over 1 eV. So are any other method's that miss by as much, and any estimate that is made from them. Those for electrons share the same line-up and weren't compared, so they're doubtful too."}, "run_times": ["r²SCAN and HSE06 on the channel in our DFT code, 2 runs (3 to 12 atoms): 22 to 28 s each on 16 vCPUs (AMD EPYC, Intel Xeon).", "melt, quench and vibrations of the glass with PET-MAD, 6 runs (100 atoms): 794 to 1,457 s each on 4 vCPUs (AMD EPYC, Intel Xeon).", "r²SCAN relaxation of the glass in our DFT code, 6 runs (100 atoms): 71 to 793 s each on 16 vCPUs (AMD EPYC, Intel Xeon).", "levels of the glass in our DFT code, once with HSE06 and twice with dielectric-dependent PBE0, 6 runs (100 atoms): 268 to 374 s each on 16 vCPUs (AMD EPYC, Intel Xeon).", "melt and quench of the film with PET-MAD, 16 runs (122 atoms): 1,244 to 1,571 s each on 4 vCPUs (AMD EPYC).", "relaxation of the sheet on the film with PET-MAD and D3, 16 runs (158 atoms): 348 to 735 s each on 4 vCPUs (AMD EPYC).", "r²SCAN+rVV10 relaxation of the stack in our DFT code, 16 runs (158 atoms): 58 to 243 s each on 16 vCPUs (AMD EPYC, Intel Xeon)."]}